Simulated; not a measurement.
{"formula": "BaCeO3", "space_group": "Pm-3m", "property": "spin–orbit splittings at the band edges", "method": {"name": "r²SCAN with spin–orbit coupling", "program": "dft", "known_error": "In our tests on 11 semiconductors with no atom heavier than tellurium, r²SCAN's split-off energies were typically 5% under the measured ones (in Carrier and Wei, arXiv:cond-mat/0403409), while its gaps are usually too narrow, and its spin splittings have had only one test against measurement (Sakano et al., arXiv:1205.3005)."}, "notes": ["The bands, and so the gap, were made self-consistent with spin–orbit coupling, with no atom moved.", "The crystal has an inversion, which with time reversal keeps every level twofold, so no band's spins are split.", "The remaining notes are on the crystal's structure and ground state.", "The gap in r²SCAN is typically 20 to 30% too narrow, by our tests."], "caution": "Some of these results are doubtful; see the notes after them.", "structure": {"cell": {"a": 4.444}, "sites": [["Ba", "1a", 0, 0, 0], ["Ce", "1b", 0.5, 0.5, 0.5], ["O", "3c", 0, 0.5, 0.5]], "relaxed_in": "r²SCAN", "starting_structure": "a calculated one from the Materials Project"}, "values": {"r²SCAN_gap_without_the_coupling_eV": 2.62, "r²SCAN_gap_with_the_coupling_eV": 2.36, "valence_top_at": "Γ", "conduction_bottom_at": "R", "valence_split_off_energy_eV": 0.54, "valence_spin_splitting_meV": 0, "valence_spin_splitting_coefficient_α_eV_Å": 0, "conduction_spin_splitting_meV": 0, "conduction_spin_splitting_coefficient_α_eV_Å": 0}, "measured": ["Measured on BaCeO3 (Pnma): band gap 4.1 eV (optical absorption).", "Measured on BaCeO3 (Pnma): optical gap 3.1 eV (powder, onset of absorption edge, air-annealed, optical transmission)."], "ground_state": {"method": "r²SCAN", "program": "dft", "energy_above_hull_meV_per_atom": 48, "magnetic_order": "none"}, "notes_on_the_results": {"notes": ["Without the coupling, the valence edge at Γ is a threefold level. With it, the edge there is fourfold, counting spins, and a twofold level lies 537 meV lower, which is the split-off energy.", "Without the coupling, the conduction edge at X has three levels within 352 meV. With it, the second pair of levels there lies 330 meV higher than the first, and the third 464 meV higher. The closest fit to one threefold level has a split-off energy of 227 meV. That doesn't count as a value, since they may be unrelated f levels of Ce.", "The remaining notes are on the crystal's structure and ground state.", "The crystal lies 48 meV per atom above another structure of this formula, a measured one (COD 2106625) in space group Pnma."]}, "run_times": {"this_property": ["r²SCAN+SOC single point with band energies (5 atoms, 5×5×5 k-mesh, with a search for the band edges over many further k-points): 4 s on 16 vCPUs (AMD EPYC)."]}}